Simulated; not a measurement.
{"title": "On GaF₃(01-12) with one added GaF₃ unit, one Ga atom takes 2 hfac in exchange for the surface's halide", "sort": "ligand exchange", "process": "A model of a step in thermal atomic layer etching. Materials and reagents are varied systematically, so this pair needn't be a known or workable etch.", "surface": "GaF₃(01-12) with one added GaF₃ unit. The reacting atom is the added Ga. It starts with 6 F as neighbours, of which 1 F is terminal.", "notation": "Each energy is that of its equation's right side less the left, so it's negative where energy is released. What isn't in square brackets is a gas. hfac is hexafluoroacetylacetonate.", "series": [{"series": "On fluorides and fluorinated surfaces, a metal atom takes 2 hfac in exchange for the surface's halide", "what_changes": "the surface", "here": "GaF₃(01-12) with one added GaF₃ unit"}, {"series": "On surfaces of GaF₃, a metal atom takes 2 hfac in exchange for the surface's halide", "what_changes": "the face or the site", "here": "GaF₃(01-12) with one added GaF₃ unit"}, {"series": "On GaF₃(01-12) with one added GaF₃ unit, one Ga atom takes 2 of an anionic ligand in exchange for the surface's halide", "what_changes": "the ligand", "here": "hfac"}, {"series": "On GaF₃(01-12) with one added GaF₃ unit, one Ga atom takes one hfac after another", "what_changes": "their number", "here": 2}], "method": {"slab": "The slab was cut from the crystal, at r²SCAN+rVV10's lattice, as a stoichiometric and nonpolar one whose ending the learned potential PET-MAD chose. Both its sides were relaxed in r²SCAN+rVV10 before its lowest atoms were held. One formula unit was then put on top, in the lowest place that the potential found, as a model of a rough surface. For this record DFT relaxed all but the 56 held atoms of the slab's 196 (Ga₄₉F₁₄₇), in a periodic cell of 14.21 by 14.21 Å at 86° (2.01 nm²) that is 32.5 Å high.", "dft": "Plane-wave PAW DFT in our DFT code, with a cutoff of 570 eV (around which the plane waves fade out), the Γ point alone, Gaussian smearing of 0.02 eV and a dipole correction. Each gas is one molecule in a box, at the same cutoff. Structures were converged on r²SCAN+rVV10's own forces, to 0.03 eV/Å unless a doubt says otherwise, by our optimiser, in which a learned potential only chooses the next point. Each energy is then a single point with a search for lower electronic states, magnetic ones included. The values in HSE06-D3(BJ), rev-vdW-DF2, RPBE and ωB97M-V are such single points on r²SCAN+rVV10's structures, and not those methods' own minima or saddles. RPBE has no dispersion term, so can put a state that dispersion binds, as it does a large adsorbed molecule, far too high.", "search": "Each changed surface was searched with the potential PET-MAD-S 1.6, learned from r²SCAN without spin, with D3(BJ) added, in 144 to 480 relaxations from random starts, short hot dynamics, ligands placed anew and hops of anions. Only forms in which every ligand is whole and bonded to the reacting atom, and no other metal atom has moved by over 1.6 Å, were counted. Those counts include a deeper search, from new starts and with more moves of anions, for the surface with 2 hfac on its Ga atom and 2 F fewer and the surface without its Ga atom and 3 F. The vacancy was also searched without the limit on moves, which gained 0.1 eV at most. Molecules' shapes and spins were searched with the learned potential OrbMol-v2. DFT relaxed the lowest one or few of each, and its own lowest is given. A lower form may exist.", "crystal": "The bulk crystal is GaF₃ in the space group R-3c, relaxed in r²SCAN+rVV10, with a 5×5×5 mesh of k-points."}, "known_errors": ["This sort missed our check against the temperatures at which chlorosilanes and TiCl₄ begin to etch fluoride powders, which tests only an order. Over 17 cases, the energy of an atom's whole removal from one flat face in r²SCAN+rVV10 put 28 of 38 like pairs (74%) in the measured order, where the mark was 75% and chance gives 50%. Those cases rest on seven slabs, and no other ligand or sort of surface was tested.", "A search with twice the effort and another seed led DFT to a form of one of the changed surfaces over 0.1 eV lower in 11 of 46 repeated cases (by up to 1.33 eV). Those repeats were made without any deeper search. On halides, slabs with 1.5 to 2.1 times the atoms changed 12 cases' energies by 0.076 eV on average (2.1% of their mean size), and by at most 0.22. VASP, on the same structures and where it found the same total moments, changed 26 cases' energies by 0.035 eV on average (1.3% of their mean size), and by at most 0.18. A finer k-mesh changed 24 cases' energies by 0.007 eV on average (0.2% of their mean size), and by at most 0.08.", "With two or more ligands on the atom, one search alone can miss a far lower form. ", "Molecules and crystals passed our check of the changes between like cases, against measured or tabulated enthalpies, which include the vibrations that these energies lack. r²SCAN+rVV10's mean errors, with their shares of the enthalpies' mean size, were 0.17 eV (5%) for 19 sublimations of halides, 0.10 eV (9%) for 13 gaseous dimers and adducts, 0.31 eV (33%) for 9 gas reactions that each exchange two to four F for Cl (half of it from InF₃ alone) and 0.33 eV (35%) for 4 reactions that form gaseous acetylacetonates. In the first two groups its values mostly lie above the enthalpies. On r²SCAN+rVV10's structures the four shares were 4, 8, 50 and 52% in HSE06-D3(BJ); 11, 10, 39 and 46% in rev-vdW-DF2; 43, 42, 41 and 53% in RPBE; 4, 5, 35 and 24% in ωB97M-V.", "Energies are electronic ones, extrapolated to no smearing, with no zero-point, thermal or entropy terms and no spin–orbit coupling. They hold for this slab and coverage, and the slab's size wasn't varied for this case.", "These are differences between minima. No barrier was calculated, nor any decomposition of the ligands, and each gas is the one written molecule, though some would condense or form larger ones."], "values": [{"quantity": "energy to take up the last ligand from its acid", "definition": "[the surface with 1 hfac on its Ga atom and 1 F fewer] + Hhfac → [the surface with 2 hfac on its Ga atom and 2 F fewer] + HF", "eV": {"r²SCAN+rVV10": -0.76, "HSE06-D3(BJ)": -0.62, "rev-vdW-DF2": -0.54, "RPBE": 0.09, "ωB97M-V": -0.74}, "agreement": "The 4 methods with dispersion agree on the sign, and span 0.22 eV, or 29% of r²SCAN+rVV10's value. RPBE, without dispersion, has the opposite sign to r²SCAN+rVV10."}, {"quantity": "energy for the atom to leave with its ligands", "definition": "[the surface with 2 hfac on its Ga atom and 2 F fewer] → [the surface without its Ga atom and 3 F] + GaF(hfac)₂", "eV": {"r²SCAN+rVV10": 3.23, "HSE06-D3(BJ)": 2.61, "rev-vdW-DF2": 2.38, "RPBE": 0.35, "ωB97M-V": 3.06}, "agreement": "The 4 methods with dispersion agree on the sign, and span 0.85 eV, or 26% of r²SCAN+rVV10's value. RPBE, without dispersion, has the same sign as r²SCAN+rVV10."}, {"quantity": "energy for the atom to leave as its plain halide", "definition": "[the starting surface] → [the surface without its Ga atom and 3 F] + GaF₃", "eV": {"r²SCAN+rVV10": 3.0, "HSE06-D3(BJ)": 2.49, "rev-vdW-DF2": 2.16, "RPBE": 0.95, "ωB97M-V": 2.8}, "agreement": "The 4 methods with dispersion agree on the sign, and span 0.84 eV, or 28% of r²SCAN+rVV10's value. RPBE, without dispersion, has the same sign as r²SCAN+rVV10."}, {"quantity": "energy of the whole removal from this site", "definition": "[the starting surface] + 2 Hhfac → [the surface without its Ga atom and 3 F] + GaF(hfac)₂ + 2 HF", "eV": {"r²SCAN+rVV10": 1.92, "HSE06-D3(BJ)": 1.49, "rev-vdW-DF2": 1.37, "RPBE": 0.56, "ωB97M-V": 1.73}, "agreement": "The 4 methods with dispersion agree on the sign, and span 0.55 eV, or 29% of r²SCAN+rVV10's value. RPBE, without dispersion, has the same sign as r²SCAN+rVV10."}, {"quantity": "energy of the whole removal from the bulk crystal", "definition": "[one Ga atom's share of the bulk crystal] + 2 Hhfac → GaF(hfac)₂ + 2 HF", "eV": {"r²SCAN+rVV10": 1.85, "HSE06-D3(BJ)": 1.54, "rev-vdW-DF2": 1.43, "RPBE": 0.76, "ωB97M-V": 1.68}, "agreement": "The 4 methods with dispersion agree on the sign, and span 0.42 eV, or 23% of r²SCAN+rVV10's value. RPBE, without dispersion, has the same sign as r²SCAN+rVV10."}], "notes": ["With 2 hfac, the Ga atom has moved 2.2 Å from its site."], "states": {"about": "All of these are r²SCAN+rVV10's, unless a key names another method. An atom's number is its place in the cell, and a bonded neighbour is any atom within about 1.3 times the sum of the covalent radii. A slab's gap and edges are those of the whole thin slab at its k-points, surface states and underside included, so they aren't the material's own. Where a molecule has no bound empty level, its LUMO is a state of its box. The dipole is the whole cell's, and is positive where its positive end is on top. Numbers differ from state to state. Positions are those of the reacting atom, its ligands and their bonded neighbours, or of the atoms around a vacancy, with the vacuum along +z.", "each": [{"state": "the starting surface", "formula": "Ga₄₉F₁₄₇", "bonded_neighbours_Å": {"Ga193": "F195 1.72, F194 1.91, F196 1.93, F177 1.97, F184 1.98, F172 2.29"}, "bonds_that_tie_it_to_the_surface_Å": {"Ga193": [1.91, 1.93, 1.97, 1.98, 2.29]}, "bader_charges_e": {"Ga193": 2.18}, "gap_eV": {"r²SCAN+rVV10": 4.47, "HSE06-D3(BJ)": 6.02}, "band_edges_from_the_vacuum_eV": {"r²SCAN+rVV10": {"highest_filled": -10.18, "lowest_empty": -5.71}, "HSE06-D3(BJ)": {"highest_filled": -11.37, "lowest_empty": -5.35}}, "dipole_e_Å": 0.08, "positions_Å": "F172 0.56 9.53 14.96; F177 -1.67 8.30 16.71; F184 1.10 10.98 16.79; Ga193 -0.15 9.48 17.13; F194 -1.40 10.79 16.54; F195 -0.20 9.50 18.85; F196 1.08 8.05 16.71"}, {"state": "the surface with 1 hfac on its Ga atom and 1 F fewer", "formula": "Ga₄₉C₅HO₂F₁₅₂", "other_starts_relaxed_by_dft_lie_higher_by_eV": [0.0, 0.19, 0.46], "bonded_neighbours_Å": {"Ga193": "F195 1.72, F194 1.87, F184 2.00, O196 1.87, O208 1.95"}, "bonds_that_tie_it_to_the_surface_Å": {"Ga193": [1.87, 2.0]}, "ligands'_bonds_to_metal_atoms_Å": ["hfac: O196–Ga193 1.87, F200–Ga44 2.22, O208–Ga193 1.95"], "rise_from_its_starting_place_Å": 0.92, "bader_charges_e": {"Ga193": 2.13, "O196": -1.2, "O208": -1.19, "sum over the ligands": -0.62}, "gap_eV": {"r²SCAN+rVV10": 3.09, "HSE06-D3(BJ)": 3.99}, "dipole_e_Å": 0.63}, {"state": "the surface with 2 hfac on its Ga atom and 2 F fewer", "formula": "Ga₄₉C₁₀H₂O₄F₁₅₇", "other_starts_relaxed_by_dft_lie_higher_by_eV": [0.0, 0.09], "bonded_neighbours_Å": {"Ga193": "O221 1.90, O209 1.93, O207 1.94, O195 1.96, F194 1.93, F184 1.98"}, "bonds_that_tie_it_to_the_surface_Å": {"Ga193": [1.93, 1.98]}, "ligands'_bonds_to_metal_atoms_Å": ["hfac: O195–Ga193 1.96, F205–Ga44 2.12, O207–Ga193 1.94", "hfac: O209–Ga193 1.93, O221–Ga193 1.90"], "rise_from_its_starting_place_Å": 0.97, "bader_charges_e": {"Ga193": 2.13, "O195": -1.2, "O207": -1.18, "O209": -1.2, "O221": -1.2, "sum over the ligands": -1.3}, "gap_eV": {"r²SCAN+rVV10": 2.84, "HSE06-D3(BJ)": 3.73}, "band_edges_from_the_vacuum_eV": {"r²SCAN+rVV10": {"highest_filled": -7.76, "lowest_empty": -4.92}, "HSE06-D3(BJ)": {"highest_filled": -8.28, "lowest_empty": -4.55}}, "dipole_e_Å": 0.94, "positions_Å": "Ga44 1.18 7.73 14.75; F184 1.17 11.72 16.70; Ga193 -0.21 11.46 18.10; F194 -1.41 11.09 16.64; O195 1.29 11.70 19.34; C196 2.29 10.93 19.38; C197 3.55 11.58 19.99; F198 3.24 12.30 21.07; F199 4.08 12.40 19.07; F200 4.47 10.67 20.32; C201 2.36 9.62 18.93; C202 1.23 9.02 18.39; C203 1.27 7.51 18.09; F204 2.12 6.85 18.83; F205 1.77 7.34 16.75; F206 0.09 6.97 18.13; O207 0.12 9.55 18.11; H208 3.26 9.05 19.05; O209 -0.30 13.39 18.03; C210 -1.03 14.10 18.78; C211 -0.59 15.57 18.90; F212 0.26 15.64 19.94; F213 0.07 15.99 17.82; F214 -1.60 16.39 19.14; C215 -2.07 13.66 19.60; C216 -2.31 12.31 19.80; C217 -3.45 11.87 20.72; F218 -4.33 11.14 20.03; F219 -2.97 11.12 21.72; F220 -4.10 12.91 21.26; O221 -1.66 11.33 19.33; H222 -2.66 14.39 20.13"}, {"state": "Hhfac", "formula": "C₅H₂O₂F₆", "bonded_neighbours_Å": {"H1": "O14 1.01"}, "bader_charges_e": {"H1": 0.65, "O14": -1.16}}, {"state": "HF", "formula": "HF", "bonded_neighbours_Å": {"H1": "F2 0.92"}, "bader_charges_e": {"H1": 0.72, "F2": -0.72}}, {"state": "the surface without its Ga atom and 3 F", "formula": "Ga₄₈F₁₄₄", "other_starts_relaxed_by_dft_lie_higher_by_eV": [0.28, 0.46], "bonded_neighbours_Å": {"F172": "Ga44 1.84, Ga48 1.94", "F184": "Ga48 1.74", "F177": "Ga15 1.74", "Ga44": "F173 1.83, F96 1.84, F172 1.84, F171 1.85, F175 1.85", "Ga29": "F78 1.83, F135 1.84, F116 1.84, F77 1.85, F97 1.85"}, "gap_eV": {"r²SCAN+rVV10": 4.49, "HSE06-D3(BJ)": 6.03}, "dipole_e_Å": 0.01, "positions_Å": "Ga29 -2.14 11.32 14.68; Ga44 1.17 7.77 14.68; F172 1.01 9.45 15.44; F177 -2.69 8.33 16.70; F184 1.10 11.87 16.70"}, {"state": "GaF(hfac)₂", "formula": "GaC₁₀H₂O₄F₁₃", "bonded_neighbours_Å": {"Ga1": "F2 1.74, O17 1.90, O3 1.90, O29 1.98, O15 1.98"}, "bader_charges_e": {"Ga1": 2.08, "F2": -0.73, "O3": -1.21, "O15": -1.19, "O17": -1.21, "O29": -1.19}, "homo_lumo_gap_eV": {"r²SCAN+rVV10": 3.5, "HSE06-D3(BJ)": 4.36}, "positions_Å": "Ga1 11.21 10.04 7.79; F2 11.65 10.11 6.10; O3 10.13 11.40 8.56; C4 8.86 11.46 8.57; C5 8.34 12.77 9.18; F6 8.75 12.86 10.45; F7 8.82 13.82 8.51; F8 7.01 12.84 9.17; C9 7.96 10.51 8.11; C10 8.42 9.29 7.61; C11 7.40 8.23 7.18; F12 6.14 8.69 7.21; F13 7.66 7.81 5.94; F14 7.47 7.18 8.01; O15 9.61 8.93 7.48; H16 6.91 10.71 8.17; O17 11.82 8.61 8.88; C18 12.93 8.52 9.50; C19 13.11 7.16 10.18; F20 13.04 6.18 9.28; F21 12.13 6.97 11.08; F22 14.28 7.07 10.82; C23 13.91 9.49 9.61; C24 13.73 10.75 9.04; C25 14.81 11.83 9.25; F26 14.31 12.81 10.01; F27 15.90 11.34 9.86; F28 15.17 12.35 8.08; O29 12.74 11.15 8.38; H30 14.80 9.27 10.17"}, {"state": "GaF₃", "formula": "GaF₃", "bonded_neighbours_Å": {"Ga1": "F4 1.72, F2 1.72, F3 1.72"}, "bader_charges_e": {"Ga1": 2.07, "F4": -0.69}}]}, "run_times": ["r²SCAN+rVV10 relaxation in our DFT code, with the learned potential PET-MAD choosing the steps, 14 runs (192 to 222 atoms): 109 to 604 s each on 16 vCPUs (AMD EPYC, Intel Xeon).", "r²SCAN+rVV10 single point in our DFT code, with a search for lower electronic states, 14 runs (192 to 222 atoms): 132 to 540 s each on 16 vCPUs (AMD EPYC, Intel Xeon).", "search for low forms with the learned potential PET-MAD and D3(BJ), 8 runs (192 to 222 atoms): 2,551 to 7,994 s each on 16 vCPUs (AMD EPYC, Intel Xeon).", "rev-vdW-DF2 single point in our DFT code, with a search for lower electronic states, 5 runs (192 to 222 atoms): 103 to 191 s each on 16 vCPUs (AMD EPYC, Intel Xeon).", "RPBE single point in our DFT code, with a search for lower electronic states, 5 runs (192 to 222 atoms): 83 to 257 s each on 16 vCPUs (AMD EPYC, Intel Xeon).", "HSE06-D3(BJ) single point in our DFT code, with a search for lower electronic states, 3 runs (192 to 196 atoms): 747 to 936 s each on 16 vCPUs (Intel Xeon).", "a run of our DFT code that needed more memory, 3 runs (192 to 196 atoms): 757 to 2,303 s each on 16 vCPUs (AMD EPYC, Intel Xeon).", "ωB97M-V single point in our DFT code, with a search for lower electronic states, 5 runs (192 to 222 atoms): 1,040 to 5,273 s each on 32 vCPUs (AMD EPYC, Intel Xeon).", "HSE06-D3(BJ) single point in our DFT code, with a search for lower electronic states, 2 runs (209 to 222 atoms): 523 to 736 s each on 32 vCPUs (AMD EPYC, Intel Xeon).", "search for a molecule's low forms with the learned potential OrbMol-v2, 4 runs (2 to 30 atoms): 16 to 234 s each on 8 vCPUs (AMD EPYC).", "r²SCAN+rVV10 relaxation of a molecule in our DFT code, with the learned potential OrbMol-v2 choosing the steps, 4 runs (2 to 30 atoms): 12 to 94 s each on 16 vCPUs (AMD EPYC).", "r²SCAN+rVV10 single point of a molecule in our DFT code, with a search for lower electronic states, 2 runs (15 to 30 atoms): 29 to 75 s each on 16 vCPUs (AMD EPYC).", "rev-vdW-DF2 single point of a molecule in our DFT code, with a search for lower electronic states, 2 runs (15 to 30 atoms): 20 to 58 s each on 16 vCPUs (AMD EPYC).", "RPBE single point of a molecule in our DFT code, with a search for lower electronic states, 2 runs (15 to 30 atoms): 13 to 35 s each on 16 vCPUs (AMD EPYC).", "HSE06-D3(BJ) single point of a molecule in our DFT code, with a search for lower electronic states, 2 runs (15 to 30 atoms): 18 to 19 s each on one H200.", "ωB97M-V single point of a molecule in our DFT code, with a search for lower electronic states, 2 runs (15 to 30 atoms): 22 to 32 s each on one H200.", "r²SCAN+rVV10 single point of a molecule in our DFT code, with a search for lower electronic states, 2 runs (2 to 4 atoms): 29 to 32 s each on 8 vCPUs (AMD EPYC).", "rev-vdW-DF2 single point of a molecule in our DFT code, with a search for lower electronic states, 2 runs (2 to 4 atoms): 18 to 20 s each on 8 vCPUs (AMD EPYC).", "RPBE single point of a molecule in our DFT code, with a search for lower electronic states, 2 runs (2 to 4 atoms): 9 to 10 s each on 8 vCPUs (AMD EPYC).", "HSE06-D3(BJ) single point of a molecule in our DFT code, with a search for lower electronic states, 2 runs (2 to 4 atoms): 19 to 23 s each on 8 vCPUs (AMD EPYC).", "ωB97M-V single point of a molecule in our DFT code, with a search for lower electronic states, 2 runs (2 to 4 atoms): 61 to 66 s each on 8 vCPUs (AMD EPYC).", "r²SCAN+rVV10 single point of the bulk crystal in our DFT code, with a search for lower electronic states (8 atoms): 5 s on 16 vCPUs (AMD EPYC).", "rev-vdW-DF2 single point of the bulk crystal in our DFT code, with a search for lower electronic states (8 atoms): 5 s on 16 vCPUs (AMD EPYC).", "RPBE single point of the bulk crystal in our DFT code, with a search for lower electronic states (8 atoms): 4 s on 16 vCPUs (AMD EPYC).", "HSE06-D3(BJ) single point of the bulk crystal in our DFT code, with a search for lower electronic states (8 atoms): 56 s on 16 vCPUs (AMD EPYC).", "ωB97M-V single point of the bulk crystal in our DFT code, with a search for lower electronic states (8 atoms): 18 s on one H200."]}